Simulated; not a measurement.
{"formula": "SrCa3Se4", "space_group": "Cmmm", "property": "effective masses", "method": {"name": "r²SCAN+rVV10 without spin–orbit coupling or phonons, as the bare bands' conductivity masses, averaged over each edge's carriers at 300 K", "program": "The DFT code and BoltzTraP2 26.3.1", "known_error": "In our tests against HSE06 with spin–orbit coupling, r²SCAN's mean masses were 8% off for the electrons of 12 semiconductors and 13% off for the holes of nine, which were mostly too light."}, "notes": ["A carrier's mass is the harmonic mean over directions.", "The distance to the next band is the least at one k-point, among the states within 0.1 eV of the edge.", "Coordinates of k are in the reciprocal axes of the conventional cell.", "The remaining notes are on the crystal's structure and ground state.", "The gap in r²SCAN+rVV10 is typically 20 to 30% too narrow, by our tests."], "values": {"electron_mass_mₑ": 0.41, "electron_masses_by_direction_mₑ": {"along b": 0.4, "along a": 0.42, "along c": 0.42}, "electron_density_of_states_mass_mₑ": 0.85, "effective_density_of_conduction_states_at_300_K_per_cm3": 2e+19, "conduction_bottom_at": "zone-boundary point k = (0, 1, 0.5)", "distance_to_the_next_conduction_band_eV": 0.01, "hole_mass_mₑ": 0.77, "hole_masses_by_direction_mₑ": {"along c": 0.76, "along a": 0.77, "along b": 0.78}, "hole_density_of_states_mass_mₑ": 1.3, "effective_density_of_valence_states_at_300_K_per_cm3": 3.9e+19, "valence_top_at": "Γ", "distance_to_the_next_valence_band_eV": 0.0}, "structure": {"cell": {"a": 8.481, "b": 11.99, "c": 4.239}, "sites": [["Sr", "2a", 0, 0, 0], ["Ca", "2b", 0.5, 0, 0], ["Ca", "4f", 0.25, 0.25, 0.5], ["Se", "4h", 0.2589, 0, 0.5], ["Se", "4i", 0, 0.2544, 0]], "relaxed_in": "r²SCAN+rVV10", "starting_structure": "a calculated one from the Alexandria database"}, "ground_state": {"method": "r²SCAN+rVV10", "program": "dft", "energy_above_hull_meV_per_atom": 12, "magnetic_order": "none"}, "notes_on_the_results": {"notes": ["The conduction band comes within 0.02 eV of its bottom at Γ too."]}, "run_times": {"this_property": ["r²SCAN+rVV10 single point with band energies (8 atoms, 54 k-points, bands at 48 k-points): 14 s on 4 vCPUs (AMD EPYC).", "r²SCAN+rVV10 single point with band energies, 5 runs (8 atoms, 54 k-points): from 8 s (bands at 254 k-points) to 13 s (bands at 320 k-points) on 16 vCPUs (AMD EPYC), summing to 49 s.", "BoltzTraP2, band interpolation and Boltzmann transport (8 atoms, 5 bands, 702 irreducible k-points): 34 s on 4 vCPUs (Intel Xeon).", "Together these used 16 vCPU-minutes."]}}